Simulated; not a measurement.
{"formula": "Ni6GaAl3", "space_group": "P2_1/m", "property": "electric field gradients and quadrupole couplings", "method": {"name": "r²SCAN", "program": "our DFT code", "known_error": "In our tests on 74 crystals, 83 quadrupole couplings of various elements lay typically 10% from the measured ones, and within 25% four times in five, though small ones can be far off."}, "notes": ["The gradients are for atoms at rest. Vzz is the tensor's principal value of largest size. A coupling is the size of eQVzz/h, for the isotope's tabulated quadrupole moment Q (Stone, IAEA, INDC(NDS)-0833, 2021). A site's number counts its element's sites in the structure's order."], "caution": "Some of these results are doubtful; see the notes after them.", "structure": {"cell": {"a": 6.961, "b": 4.018, "c": 8.537, "beta": 106.22}, "sites": [["Ni", "2e", 0.0491, 0.25, 0.4043], ["Ni", "2e", 0.2523, 0.25, 0.9984], ["Ni", "2e", 0.3506, 0.25, 0.3039], ["Ni", "2e", 0.4438, 0.25, 0.6016], ["Ni", "2e", 0.6501, 0.25, 0.1959], ["Ni", "2e", 0.8534, 0.25, 0.7998], ["Ga", "2e", 0.5562, 0.25, 0.8913], ["Al", "2e", 0.1487, 0.25, 0.7006], ["Al", "2e", 0.7382, 0.25, 0.5017], ["Al", "2e", 0.9593, 0.25, 0.1049]], "relaxed_in": "r²SCAN", "starting_structure": "a calculated one from the Alexandria database"}, "values": {"sites": {"Ni1": {"Vzz_1e21_V_per_m2": -2.17, "asymmetry": 0.15, "isotope": "61Ni", "quadrupole_coupling_size_MHz": 8.5, "highest_NQR_line_MHz": 4.27}, "Ni2": {"Vzz_1e21_V_per_m2": -1.42, "asymmetry": 0.19, "isotope": "61Ni", "quadrupole_coupling_size_MHz": 5.56, "highest_NQR_line_MHz": 2.79}, "Ni3": {"Vzz_1e21_V_per_m2": -0.52, "asymmetry": 0.47, "isotope": "61Ni", "quadrupole_coupling_size_MHz": 2.03, "highest_NQR_line_MHz": 1.05}, "Ni4": {"Vzz_1e21_V_per_m2": 1.96, "asymmetry": 0.33, "isotope": "61Ni", "quadrupole_coupling_size_MHz": 7.69, "highest_NQR_line_MHz": 3.92}, "Ni5": {"Vzz_1e21_V_per_m2": -1.63, "asymmetry": 0.15, "isotope": "61Ni", "quadrupole_coupling_size_MHz": 6.37, "highest_NQR_line_MHz": 3.2}, "Ni6": {"Vzz_1e21_V_per_m2": 2.0, "asymmetry": 0.87, "isotope": "61Ni", "quadrupole_coupling_size_MHz": 7.85, "highest_NQR_line_MHz": 4.39}, "Ga": {"Vzz_1e21_V_per_m2": 1.21, "asymmetry": 0.15, "isotope": "69Ga", "quadrupole_coupling_size_MHz": 5.0, "highest_NQR_line_MHz": 2.51}, "Al1": {"Vzz_1e21_V_per_m2": -0.4, "asymmetry": 0.47, "Vzz_axis": "along c", "isotope": "27Al", "quadrupole_coupling_size_MHz": 1.43, "highest_NQR_line_MHz": 0.414}, "Al2": {"Vzz_1e21_V_per_m2": 0.37, "asymmetry": 0.81, "Vzz_axis": "at 90° to its shortest bond (to Ni)", "isotope": "27Al", "quadrupole_coupling_size_MHz": 1.31, "highest_NQR_line_MHz": 0.359}, "Al3": {"Vzz_1e21_V_per_m2": 0.36, "asymmetry": 0.33, "Vzz_axis": "towards a neighbouring Ni", "isotope": "27Al", "quadrupole_coupling_size_MHz": 1.28, "highest_NQR_line_MHz": 0.377}}}, "ground_state": {"method": "r²SCAN", "program": "our DFT code", "energy_above_hull_meV_per_atom": 38, "magnetic_order": "none"}, "notes_on_the_results": {"notes": ["By Löwdin's projections, Al1's p orbital along the axis of Vzz holds 0.83 electrons, and the two across it 0.81 each on average; Al2's p orbital along the axis of Vzz holds 0.85 electrons, and the two across it 0.87 each on average; Al3's p orbital along the axis of Vzz holds 0.82 electrons, and the two across it 0.84 each on average. These counts move charge from anions to cations, so they compare only between sites with like neighbours, and to about 0.03 electron. In our tests an imbalance of under 0.2 electron followed the gradient poorly.", "The gradient at Ni1, Ni2, Ni3, Ni4, Ni5 and Ni6 is less sure than the known error says. In our repeats of gradients over 0.3 × 10²¹ V/m² that passed our other checks, our DFT code's and VASP's sizes differed by over a quarter at 17 of 48 sites of Ni and 12 of 44 of Ir, against 4% of all others.", "At Ni1, Ni2, Ni3, Ni4, Ni5, Ni6 and Ga, a coarser mesh of k-points may change the gradient by up to a quarter, or by 0.04 × 10²¹ V/m² where it is small.", "Where the asymmetry is near 1, Vzz's sign and axis say little."]}, "run_times": {"this_property": ["Our DFT code, r²SCAN single point with electric field gradients, 2 runs (20 atoms): 50 s (360 k-points) and 55 s (840 k-points) on 16 vCPUs.", "Our DFT code, r²SCAN single point (20 atoms, 360 k-points): 30 s on 16 vCPUs (AMD EPYC).", "Together these used 36 vCPU-minutes."]}}